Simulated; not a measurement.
{"formula": "V5O12", "space_group": "C2", "property": "magnetic ground state among collinear orders", "method": {"name": "r²SCAN+U (U = 1 eV on V)", "program": "dft", "known_error": "On oxides and halides with a U in our tests, it told rightly whether a magnet has a net moment or is an antiferromagnet in 158 of 184, missed measured ordered moments by 0.3 μB on average, and gave an order to 10 of 11 that really have none. Its competing phases and elements may have used one too. Put on one zero, their energies agreed within 0.13 meV per atom in nine of ten, but about one magnetic run in fifty ended in another state."}, "notes": ["The moments are spins alone, and a site's is that within a sphere whose radius is about 0.4 of its atom's shortest bond.", "A label such as V1 counts that element's sites, in the structure's order.", "A U can give moments to a compound with one d electron that really has none, as it does the metal SrVO₃, and VO₂, whose ions really pair."], "caution": "Some of these results are doubtful; see the notes after them.", "values": {"magnetic_order": "antiferromagnetic", "kind_of_order_is_decided_in_this_method": true, "net_moment_μB_per_formula_unit": 0.0, "site_moments_μB": {"V1": [0.77, -0.77], "O1": [0.04, -0.04]}, "list_of_orders": [{"order": "spins opposed in all of the V1–V1 pairs at 5.86 Å and all at 6.60 Å", "energy_meV_per_magnetic_atom": -3.4}, {"order": "the ground state's order (spins opposed in none of the V1–V1 pairs at 5.86 Å and all at 6.60 Å)", "energy_meV_per_magnetic_atom": -3.4}, {"order": "spins opposed in none of the V1–V1 pairs at 5.86 Å and half at 6.60 Å", "energy_meV_per_magnetic_atom": -1.7}, {"order": "spins opposed in all of the V1–V1 pairs at 5.86 Å and half at 6.60 Å", "energy_meV_per_magnetic_atom": -1.6}, {"order": "parallel spins", "energy_meV_per_magnetic_atom": 0}]}, "structure": {"cell": {"a": 10.032, "b": 8.586, "c": 5.86, "beta": 110.25}, "sites": [["V", "2a", 0, 0, 0], ["V", "4c", 0.2001, 0.6615, 0.9807], ["V", "4c", 0.2191, 0.4819, 0.5066], ["O", "4c", 0.0999, 0.9939, 0.3267], ["O", "4c", 0.1244, 0.1659, 0.9512], ["O", "4c", 0.1329, 0.567, 0.6968], ["O", "4c", 0.1332, 0.8423, 0.9565], ["O", "4c", 0.1575, 0.5576, 0.2036], ["O", "4c", 0.1818, 0.302, 0.4836]], "relaxed_in": "r²SCAN+U (U = 1 eV on V)", "starting_structure": "a calculated one from the Alexandria database"}, "ground_state": {"method": "r²SCAN+U", "program": "dft", "energy_above_hull_meV_per_atom": 48}, "notes_on_the_results": {"notes": ["By their coarse meshes of k-points, the list's energies can be several meV off.", "Another structure of this formula, one from the Materials Project in space group P2_1/c, lies 21 meV per atom below the crystal.", "Spins are parallel out to 5.86 Å, and opposed in all of the V1–V1 pairs at 6.60 Å and in all at 7.59 Å. The spins form alternating (100) layers, 4.7 Å apart.", "This is the lowest state found from seven collinear starts. The list's distances and energies, per magnetic atom, are from rougher runs with fewer k-points, on the structure relaxed from parallel spins. With the full k-points, and relaxed only where that promised a gain, this state lies 3.4 meV per magnetic atom below parallel spins. Relaxing this order promised next to no gain, so its structure is the one to which the parallel start relaxed. The list leaves out further states, from +0.2 up. The atoms that count as magnetic here are 1/5 of the V.", "The electrons with a U may settle in several states, and this is the lowest that a search found in this cell."]}}